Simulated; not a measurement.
{"formula": "Sr2Au2Bi3", "space_group": "C2/m", "property": "orbital make-up of the electronic states", "method": {"name": "r²SCAN+rVV10, with Löwdin's projections of the states", "program": "our DFT code", "known_error": "In our tests on 61 crystals, our DFT code and VASP agreed within 0.05 eV on a centre and 1 point on a share nine times in ten, but another choice of orbitals often changes a share by 10 to 60% of itself, and typically moves a centre by 0.1 eV, or by 0.3 for an early metal's d and 0.7 for a metal's p."}, "notes": ["Our DFT code projects the states on free atoms' orbitals, made orthogonal by Löwdin's method, and our own script averages over energy, so counts and shares are approximate.", "A shell's centre is the mean energy of the middle 80% of its filled states, over all its element's atoms, and its marks are the means around their 10% and 90% points. Its count includes its share of the bonds, so a formally empty shell has one too.", "Energies are from the Fermi level, and states are counted down to −12 eV, or −17 for Bi 6s and Bi 6p. A shell may have gaps between its marks, so its centre is a mean and needn't be a level. Weight in a distant band can pull a mark far out, and the centre too.", "Densities of states are of both spins, and are converged to about 5%, except beside narrow peaks and in dips. Those at the Fermi level are averaged over about 0.1 eV, so beside a steep edge they take in its tail.", "The rest of the states lies in shells that aren't named, such as most elements' outer s, or in no orbital, as between the atoms. Most metals' empty p shells aren't projected on, so their neighbours' counts and shares take in part of that weight.", "The empty d shell of Sr is projected on for the shares, and not for the counts.", "The d shell of Sr is wide enough to take in part of the neighbours' states, so its weight at the Fermi level can be too high.", "These states are calculated without spin–orbit coupling, which would split Au 5d and Bi 6p."], "values": {"filled_shells": {"Au 5d": {"electrons_per_atom": 9.7, "centre_eV": -4.48, "lower_mark_eV": -5.0, "upper_mark_eV": -3.5}, "Bi 6s": {"electrons_per_atom": 1.9, "centre_eV": -10.95, "lower_mark_eV": -12.3, "upper_mark_eV": -5.7}, "Bi 6p": {"electrons_per_atom": 3.7, "centre_eV": -2.73, "lower_mark_eV": -5.7, "upper_mark_eV": -0.6}}, "states_at_the_fermi_level_per_eV_per_atom": 0.27, "mean_states_per_eV_per_atom_in_ranges_from_the_fermi_level": {"−1.5 to 0 eV": 0.48, "−0.3 to 0 eV": 0.34, "0 to 0.3 eV": 0.26, "0 to 1.5 eV": 0.4}, "shares_at_the_fermi_level_percent": {"Bi 6p": 52, "Sr 4d": 24, "Au 5d": 6, "Bi 6s": 3, "the rest": 15}, "states_at_the_fermi_level_per_eV_per_atom_of_its_element": {"Sr 4d": 0.23, "Au 5d": 0.056, "Bi 6s": 0.022, "Bi 6p": 0.33}}, "structure": {"cell": {"a": 11.623, "b": 4.601, "c": 8.009, "beta": 110.5}, "sites": [["Sr", "4i", 0.3595, 0, 0.2046], ["Au", "4i", 0.335, 0, 0.7781], ["Bi", "2a", 0, 0, 0], ["Bi", "4i", 0.1154, 0, 0.4475]], "relaxed_in": "r²SCAN+rVV10", "starting_structure": "a calculated one from the Alexandria database"}, "ground_state": {"method": "r²SCAN+rVV10", "program": "our DFT code", "energy_above_hull_meV_per_atom": 106, "magnetic_order": "none"}, "notes_on_the_results": {"notes": ["Within 1.5 eV of the Fermi level the density of states, per eV and atom and averaged over about 0.1 eV, is highest (0.58) at +1.40 eV. Within 1.5 eV of the Fermi level it is lowest (0.26) at +0.15 eV."]}, "run_times": {"this_property": ["Our DFT code, r²SCAN+rVV10 single point with density of states, 2 runs (7 atoms, 405 k-points, 2,304-point k-mesh for the density of states): 43 to 51 s each on 16 vCPUs (AMD EPYC).", "Of these, the runs added for the analysis of the shells (methods run: r²SCAN+rVV10) used 14 vCPU-minutes.", "Of these, the runs added for the analysis of the Fermi level (methods run: r²SCAN+rVV10) used 11 vCPU-minutes.", "A calculation may also rest on runs that weren't added for it."]}}